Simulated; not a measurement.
{"material": "MoIr₃ on AlAs(110)", "family": "metallic compounds on III–V and II–VI semiconductors", "design": {"semiconductor": "AlAs", "face": "(110)", "contact": "MoIr3"}, "name": "MoIr₃ on AlAs(110)", "semiconductor": "AlAs", "semiconductor_face": "(110)", "contact": "MoIr3", "contact_structure": "relaxed from COD 1523680", "contact_space_group": "P6_3/mmc", "spin": "none, so any magnetic order is left out", "terminating_element": null, "segregated_element": null, "method": "Periodic cells of alternating semiconductor and contact, each with two interfaces and its own orientation of the contact, which takes the strain. The learned potential PET-MAD chose each cell's endings and arrangement. Our DFT code then relaxed all but the semiconductor's middle in r²SCAN (PAW, 480 eV). A barrier joins r²SCAN's Fermi level to the bulk's HSE06 band edges through the electrostatic potential in that middle, with spin–orbit coupling in the valence edge. It and the interface energy are means of the cell's two interfaces. The interface energy is against the bulk semiconductor and the strained contact, whose strain energy is the learned potential's, at the chemical potentials given, which are in the middle of any range that is left free, and against the pure element for any added atoms. That with no reservoir has each cell at the potentials that favour it least, of those that the two crystals allow. A relaxation has settled once its forces are under 0.12 eV/Å and the next step promises under 0.03 eV, or once they are under 0.35 eV/Å and two steps have gained under 0.03 eV.", "check_against_measurements": {"summary": "This method failed its comparison with measurements on such contacts. Against 47 published barriers of cleanly laid contacts on III–V crystals, nearly all pure metals and two on an antimony-covered face, it was 0.30 eV off (root mean square), and 0.19 eV too low on average. The difference between two contacts on one crystal was 0.22 eV off, which is worse than the 0.17 eV of predicting none, though the difference between two semiconductors under one metal did beat that. These compounds, the ordered alloys and interface energies are unchecked. So these values are this method's, and aren't known to be a real contact's.", "properties": {}}, "notes": ["arsenic's chemical potential is against its layers as r²SCAN relaxed them, which lie much further apart than in grey arsenic", "every interface is clean and at 0 K; the search lets the outer 3 to 4 Å of each crystal mix, which for a reactive metal can take up most or all of the contact, as that may be only 11 Å thick", "the search is short and can miss the lowest arrangement, and the barriers have no image lowering or band bending", "the k-mesh is shifted to leave out the zone's centre, so states at a band's very edge aren't sampled; a negative barrier means that the Fermi level lies in the band, and its size is rough", "VASP supplied the band edges' small steps from the k-mesh to the true extrema, and the spin–orbit shift"], "caution": "Some of these results are doubtful; see the notes after them.", "electron_barrier_eV": 0.77, "hole_barrier_eV": 1.23, "hse06_band_gap_eV": 1.99, "interface_energy_J_per_m2": 1.39, "interface_energy_with_no_reservoir_J_per_m2": 1.52, "values_are": "means over the cells", "cells_without_a_result": 0, "barrier_standard_error_eV": 0.19, "barrier_standard_error_is": "from these cells' scatter", "chemical_potentials_against_the_elements_eV": {"Al": -0.63, "As": -0.63, "Mo": -0.72, "Ir": -0.24}, "cells": [{"contact_face": "(0001)", "contact_strains_percent": [5.3, 3.2], "area_angstrom2": 113.9, "formula": "Al76As76Ir97Mo31", "electron_barrier_eV": 0.57, "hole_barrier_eV": 1.42, "interface_energy_J_per_m2": 1.5, "k_mesh": [6, 2, 1], "largest_force_eV_per_angstrom": 0.049, "relaxation_settled": true, "thickest_mixed_layer_angstrom": 0.6, "contact_atoms": 128, "contact_atoms_over_3.6_angstrom_from_the_semiconductors": 92, "structure_from_the_learned_potential": {"lattice_angstrom": [[0.0, 5.676, 0.0], [-20.069, 0.0, 0.0], [8.603, 0.284, 47.482]], "species": ["Mo", "Mo", "Mo", "Mo", "Ir", "Ir", "Ir", "Ir", "Ir", "Ir", "Ir", "Ir", "Ir", "Ir", "Ir", "Ir", "Mo", "Mo", "Ir", "Mo", "Ir", "Ir", "Ir", "Ir", "Mo", "Ir", "Ir", "Ir", "Ir", "Ir", "Ir", "Ir", "As", "As", "As", "As", "Al", "Al", "As", "Al", "Al", "Al", "As", "Ir", "Al", "Al", "As", "As", "As", "Al", "As", "Al", "As", "Al", "As", "As", "As", "As", "Al", "Al", "As", "Al", "Al", "Al", "Al", "Al", "Al", "Al", "Al", "As", "As", "As", "As", "As", "Al", "As", "Al", "As", "Al", "As", "Al", "As", "Al", "As", "Al", "As", "Al", "As", "Al", "As", "Al", "As", "Al", "As", "Al", "As", "Al", "As", "Al", "As", "Al", "As", "Al", "As", "Al", "As", "Al", "As", "Al", "As", "Al", "As", "Al", "As", "Al", "As", "Al", "As", "Al", "As", "Al", "As", "Al", "As", "Al", "As", "Al", "As", "Al", "As", "Al", "As", "Al", "As", "Al", "As", "Al", "As", "Al", "As", "Al", "As", "Al", "As", "As", "As", "As", "As", "As", "Al", "Al", "Al", "Al", "Al", "Al", "Al", "Al", "As", "Al", "Al", "As", "As", "As", "As", "As", "Al", "Al", "As", "As", "Al", "As", "As", "Al", "Al", "As", "Al", "As", "Al", "Al", "As", "Al", "Al", "As", "As", "Ir", "Ir", "Ir", "Ir", "Ir", "Ir", "Ir", "Ir", "Ir", "Ir", "Ir", "Ir", "Mo", "Mo", "Mo", "Al", "Ir", "Ir", "Ir", "Ir", "Ir", "Ir", "Ir", "Ir", "Ir", "Ir", "Mo", "Ir", "Ir", "Mo", "Mo", "Mo", "Ir", "Ir", "Ir", "Ir", "Mo", "Mo", "Mo", "Mo", "Ir", "Ir", "Ir", "Ir", "Ir", "Ir", "Ir", "Ir", "Ir", "Ir", "Ir", "Ir", "Mo", "Mo", "Mo", "Mo", "Ir", "Ir", "Ir", "Ir", "Ir", "Ir", "Ir", "Ir", "Ir", "Ir", "Ir", "Ir", "Mo", "Mo", "Mo", "Mo", "Ir", "Ir", "Ir", "Ir", "Ir", "Ir", "Ir", "Ir", "Ir", "Ir", "Ir", "Ir", "Mo", "Mo", "Mo", "Mo", "Ir", "Ir", "Ir", "Ir", "Ir", "Ir", "Ir", "Ir"], "cartesian_positions_angstrom": [[-9.656, 2.592, -18.378], [-19.674, 2.537, -18.41], [-4.609, 5.423, -18.4], [-14.677, 5.359, -18.356], [-17.196, 3.932, -18.389], [-2.131, 3.977, -18.395], [-2.167, 1.138, -18.405], [-4.604, 2.548, -18.4], [-7.169, 1.158, -18.384], [-17.204, 1.146, -18.375], [-12.176, 1.183, -18.362], [-7.163, 4.029, -18.385], [-19.655, 5.363, -18.382], [-12.19, 3.987, -18.334], [-14.623, 2.56, -18.335], [-9.578, 5.44, -18.353], [-11.237, 5.506, -16.368], [-6.355, 2.577, -16.372], [-16.344, 5.356, -16.308], [-1.276, 5.432, -16.327], [-1.286, 2.486, -16.268], [-13.768, 1.024, -16.195], [-3.934, 3.963, -16.229], [-6.295, 5.436, -16.221], [-16.372, 2.516, -16.204], [-8.773, 3.958, -16.202], [-18.815, 3.894, -16.2], [-11.276, 2.584, -16.162], [-18.847, 1.072, -16.192], [-3.867, 1.187, -16.131], [-8.808, 1.203, -16.073], [-13.806, 3.916, -16.031], [-2.204, 3.943, -14.559], [-18.052, 2.436, -14.358], [-2.092, 1.154, -14.33], [-14.65, 2.277, -14.319], [-12.031, 4.176, -14.324], [-15.05, 5.228, -14.323], [-10.539, 1.218, -14.276], [-19.579, 5.278, -14.299], [-7.981, 5.448, -14.236], [-5.341, 4.141, -14.196], [-5.514, 1.117, -14.168], [-7.45, 2.707, -13.968], [-9.976, 2.597, -12.189], [-2.062, 2.941, -12.183], [-8.278, 4.376, -12.051], [-15.954, 4.493, -12.056], [-20.04, 4.409, -12.019], [-18.005, 3.079, -11.977], [-12.005, 4.029, -11.944], [-14.129, 2.863, -11.911], [-4.22, 4.124, -11.93], [-6.25, 2.771, -11.842], [-2.021, 1.474, -10.143], [-9.988, 1.355, -10.069], [-18.031, 1.509, -10.073], [-14.018, 1.375, -10.007], [-11.995, 5.643, -10.066], [-4.013, 5.683, -10.06], [-6.063, 1.331, -9.934], [0.002, 5.791, -10.018], [-16.05, 5.745, -9.973], [-8.026, 5.599, -9.91], [-2.009, 2.833, -8.056], [-10.057, 2.794, -8.04], [-14.035, 2.845, -8.013], [-18.074, 2.871, -8.01], [-5.993, 2.838, -7.991], [-0.009, 4.29, -8.059], [-12.03, 4.254, -8.046], [-4.0, 4.27, -8.045], [-16.054, 4.256, -8.033], [-8.04, 4.174, -7.974], [-12.041, 0.0, -6.021], [-14.048, 1.419, -6.021], [-8.028, 0.0, -6.021], [-10.034, 1.419, -6.021], [-4.014, 0.0, -6.021], [-6.021, 1.419, -6.021], [0.0, 0.0, -6.021], [-2.007, 1.419, -6.021], [-16.055, 0.0, -6.021], [-18.062, 1.419, -6.021], [-10.034, 2.838, -4.014], [-12.041, 4.257, -4.014], [-6.021, 2.838, -4.014], [-8.028, 4.257, -4.014], [-2.007, 2.838, -4.014], [-4.014, 4.257, -4.014], [-18.062, 2.838, -4.014], [0.0, 4.257, -4.014], [-14.048, 2.838, -4.014], [-16.055, 4.257, -4.014], [-8.028, 0.0, -2.007], [-10.034, 1.419, -2.007], [-4.014, 0.0, -2.007], [-6.021, 1.419, -2.007], [0.0, 0.0, -2.007], [-2.007, 1.419, -2.007], [-16.055, 0.0, -2.007], [-18.062, 1.419, -2.007], [-12.041, 0.0, -2.007], [-14.048, 1.419, -2.007], [-6.021, 2.838, 0.0], [-8.028, 4.257, 0.0], [-2.007, 2.838, 0.0], [-4.014, 4.257, 0.0], [-18.062, 2.838, 0.0], [0.0, 4.257, 0.0], [-14.048, 2.838, 0.0], [-16.055, 4.257, 0.0], [-10.034, 2.838, 0.0], [-12.041, 4.257, 0.0], [-4.014, 0.0, 2.007], [-6.021, 1.419, 2.007], [0.0, 0.0, 2.007], [-2.007, 1.419, 2.007], [-16.055, 0.0, 2.007], [-18.062, 1.419, 2.007], [-12.041, 0.0, 2.007], [-14.048, 1.419, 2.007], [-8.028, 0.0, 2.007], [-10.034, 1.419, 2.007], [-2.007, 2.838, 4.014], [-4.014, 4.257, 4.014], [-18.062, 2.838, 4.014], [0.0, 4.257, 4.014], [-14.048, 2.838, 4.014], [-16.055, 4.257, 4.014], [-10.034, 2.838, 4.014], [-12.041, 4.257, 4.014], [-6.021, 2.838, 4.014], [-8.028, 4.257, 4.014], [0.0, 0.0, 6.021], [-2.007, 1.419, 6.021], [-16.055, 0.0, 6.021], [-18.062, 1.419, 6.021], [-12.041, 0.0, 6.021], [-14.048, 1.419, 6.021], [-8.028, 0.0, 6.021], [-10.034, 1.419, 6.021], [-4.014, 0.0, 6.021], [-6.021, 1.419, 6.021], [-16.064, 4.238, 8.007], [-12.016, 4.23, 8.012], [-0.015, 4.262, 8.037], [-8.032, 4.251, 8.05], [-4.026, 4.275, 8.055], [-14.033, 2.852, 7.994], [-18.079, 2.843, 8.013], [-2.033, 2.852, 8.022], [-6.026, 2.83, 8.037], [-10.02, 2.805, 8.04], [-16.028, 5.722, 9.934], [-0.038, 5.739, 9.989], [-12.025, 5.597, 10.025], [-13.998, 1.349, 9.945], [-8.041, 5.652, 10.07], [-4.019, 5.682, 10.074], [-18.064, 1.413, 10.041], [-6.037, 1.408, 10.068], [-2.027, 1.47, 10.073], [-10.055, 1.385, 10.08], [-15.96, 4.251, 11.855], [-18.032, 3.018, 11.88], [-14.136, 2.667, 11.956], [-20.051, 4.387, 12.023], [-12.151, 4.178, 12.043], [-6.055, 2.853, 12.052], [-8.096, 4.242, 12.107], [-4.012, 4.257, 12.107], [-10.105, 2.818, 12.074], [-1.964, 2.892, 12.089], [-6.09, 1.448, 14.072], [-4.08, 5.566, 14.201], [-14.911, 1.391, 14.144], [-15.196, 4.42, 14.177], [-8.042, 5.54, 14.212], [-1.945, 1.496, 14.205], [-12.464, 5.272, 14.238], [-19.663, 5.382, 14.252], [-10.195, 1.538, 14.241], [-17.972, 2.702, 14.357], [-16.075, 2.857, 15.92], [-18.63, 1.318, 16.105], [-1.101, 5.718, 16.139], [-11.018, 5.648, 16.12], [-18.587, 4.216, 16.128], [-6.077, 2.827, 16.138], [-13.567, 4.227, 16.125], [-13.482, 1.416, 16.122], [-8.613, 1.485, 16.186], [-3.496, 1.462, 16.198], [-8.575, 4.204, 16.202], [-3.511, 4.289, 16.221], [-1.203, 2.894, 16.255], [-11.023, 2.914, 16.233], [-16.141, 5.754, 16.258], [-6.073, 5.488, 16.405], [-15.305, 4.258, 18.253], [-0.218, 1.447, 18.295], [-15.258, 1.47, 18.261], [-0.196, 4.309, 18.304], [-12.754, 2.825, 18.285], [-17.787, 5.655, 18.309], [-5.202, 1.432, 18.32], [-10.246, 4.307, 18.33], [-7.771, 5.702, 18.33], [-10.25, 1.448, 18.326], [-7.663, 2.84, 18.3], [-5.197, 4.19, 18.375], [-2.701, 2.846, 18.379], [-12.719, 5.669, 18.282], [-2.753, 5.666, 18.347], [-17.772, 2.813, 18.336], [-13.589, 1.41, 20.448], [-8.56, 4.253, 20.474], [-3.563, 1.411, 20.503], [-18.601, 4.24, 20.466], [-16.076, 5.693, 20.46], [-11.077, 2.853, 20.474], [-6.059, 5.678, 20.461], [-1.025, 2.862, 20.492], [-13.599, 4.266, 20.435], [-8.56, 1.434, 20.481], [-3.538, 4.268, 20.518], [-18.608, 1.425, 20.461], [-11.102, 5.697, 20.475], [-6.066, 2.817, 20.503], [-1.057, 5.696, 20.476], [-16.112, 2.849, 20.444], [-15.26, 1.429, 22.61], [-10.242, 4.264, 22.624], [-5.227, 1.41, 22.655], [-0.204, 4.274, 22.637], [-12.762, 5.678, 22.619], [-7.736, 2.843, 22.638], [-2.718, 5.692, 22.657], [-17.774, 2.842, 22.635], [-15.262, 4.269, 22.609], [-10.244, 1.432, 22.628], [-5.227, 4.264, 22.648], [-0.208, 1.435, 22.637], [-17.762, 5.683, 22.617], [-12.756, 2.846, 22.607], [-7.727, 5.677, 22.634], [-2.708, 2.84, 22.654], [-13.583, 1.422, 24.771], [-8.565, 4.256, 24.795], [-3.552, 1.429, 24.821], [-18.6, 4.269, 24.79], [-16.097, 5.685, 24.764], [-11.083, 2.84, 24.771], [-6.068, 5.675, 24.798], [-1.048, 2.855, 24.788], [-13.588, 4.262, 24.774], [-8.567, 1.422, 24.793], [-3.551, 4.273, 24.81], [-18.6, 1.431, 24.789], [-11.093, 5.679, 24.777], [-6.069, 2.84, 24.802], [-1.056, 5.697, 24.8], [-16.109, 2.853, 24.772], [-15.27, 1.419, 26.914], [-10.253, 4.245, 26.932], [-5.247, 1.411, 26.966], [-0.226, 4.271, 26.946], [-12.75, 5.678, 26.932], [-7.716, 2.834, 26.958], [-2.712, 5.694, 26.97], [-17.761, 2.857, 26.94], [-15.267, 4.276, 26.93], [-10.252, 1.414, 26.94], [-5.232, 4.262, 26.969], [-0.221, 1.457, 26.948], [-17.751, 5.693, 26.944], [-12.746, 2.838, 26.935], [-7.731, 5.678, 26.957], [-2.707, 2.872, 26.975]]}, "structure_relaxed_in_r2scan": {"lattice_angstrom": [[0.0, 5.676, 0.0], [-20.069, 0.0, 0.0], [8.589, 0.261, 47.31]], "species": ["Mo", "Mo", "Mo", "Mo", "Ir", "Ir", "Ir", "Ir", "Ir", "Ir", "Ir", "Ir", "Ir", "Ir", "Ir", "Ir", "Mo", "Mo", "Ir", "Mo", "Ir", "Ir", "Ir", "Ir", "Mo", "Ir", "Ir", "Ir", "Ir", "Ir", "Ir", "Ir", "As", "As", "As", "As", "Al", "Al", "As", "Al", "Al", "Al", "As", "Ir", "Al", "Al", "As", "As", "As", "Al", "As", "Al", "As", "Al", "As", "As", "As", "As", "Al", "Al", "As", "Al", "Al", "Al", "Al", "Al", "Al", "Al", "Al", "As", "As", "As", "As", "As", "Al", "As", "Al", "As", "Al", "As", "Al", "As", "Al", "As", "Al", "As", "Al", "As", "Al", "As", "Al", "As", "Al", "As", "Al", "As", "Al", "As", "Al", "As", "Al", "As", "Al", "As", "Al", "As", "Al", "As", "Al", "As", "Al", "As", "Al", "As", "Al", "As", "Al", "As", "Al", "As", "Al", "As", "Al", "As", "Al", "As", "Al", "As", "Al", "As", "Al", "As", "Al", "As", "Al", "As", "Al", "As", "Al", "As", "Al", "As", "Al", "As", "As", "As", "As", "As", "As", "Al", "Al", "Al", "Al", "Al", "Al", "Al", "Al", "As", "Al", "Al", "As", "As", "As", "As", "As", "Al", "Al", "As", "As", "Al", "As", "As", "Al", "Al", "As", "Al", "As", "Al", "Al", "As", "Al", "Al", "As", "As", "Ir", "Ir", "Ir", "Ir", "Ir", "Ir", "Ir", "Ir", "Ir", "Ir", "Ir", "Ir", "Mo", "Mo", "Mo", "Al", "Ir", "Ir", "Ir", "Ir", "Ir", "Ir", "Ir", "Ir", "Ir", "Ir", "Mo", "Ir", "Ir", "Mo", "Mo", "Mo", "Ir", "Ir", "Ir", "Ir", "Mo", "Mo", "Mo", "Mo", "Ir", "Ir", "Ir", "Ir", "Ir", "Ir", "Ir", "Ir", "Ir", "Ir", "Ir", "Ir", "Mo", "Mo", "Mo", "Mo", "Ir", "Ir", "Ir", "Ir", "Ir", "Ir", "Ir", "Ir", "Ir", "Ir", "Ir", "Ir", "Mo", "Mo", "Mo", "Mo", "Ir", "Ir", "Ir", "Ir", "Ir", "Ir", "Ir", "Ir", "Ir", "Ir", "Ir", "Ir", "Mo", "Mo", "Mo", "Mo", "Ir", "Ir", "Ir", "Ir", "Ir", "Ir", "Ir", "Ir"], "cartesian_positions_angstrom": [[-9.656, 2.614, -18.318], [-19.651, 2.55, -18.352], [-4.601, 5.451, -18.329], [-14.634, 5.357, -18.275], [-17.183, 3.914, -18.355], [-2.154, 3.987, -18.361], [-2.191, 1.174, -18.375], [-4.598, 2.566, -18.368], [-7.157, 1.203, -18.358], [-17.206, 1.173, -18.339], [-12.188, 1.204, -18.323], [-7.124, 4.041, -18.369], [-19.638, 5.364, -18.333], [-12.212, 3.982, -18.306], [-14.64, 2.541, -18.294], [-9.517, 5.459, -18.322], [-11.221, 5.479, -16.378], [-6.344, 2.607, -16.326], [-16.342, 5.36, -16.314], [-1.294, 5.449, -16.293], [-1.272, 2.502, -16.299], [-13.748, 1.015, -16.185], [-3.994, 3.983, -16.208], [-6.307, 5.485, -16.185], [-16.432, 2.529, -16.139], [-8.723, 3.977, -16.22], [-18.802, 3.918, -16.175], [-11.279, 2.61, -16.13], [-18.853, 1.085, -16.19], [-3.877, 1.21, -16.104], [-8.819, 1.231, -16.103], [-13.793, 3.914, -16.01], [-2.231, 3.967, -14.572], [-18.094, 2.432, -14.323], [-2.041, 1.21, -14.315], [-14.64, 2.27, -14.297], [-12.048, 4.25, -14.307], [-15.1, 5.261, -14.319], [-10.567, 1.222, -14.268], [-19.61, 5.304, -14.278], [-8.051, 5.414, -14.241], [-5.352, 4.189, -14.16], [-5.546, 1.145, -14.144], [-7.488, 2.755, -13.931], [-9.903, 2.583, -12.219], [-2.082, 2.94, -12.215], [-8.311, 4.406, -12.022], [-15.949, 4.488, -12.049], [-20.054, 4.382, -12.012], [-18.0, 3.091, -11.953], [-11.975, 3.995, -11.936], [-14.121, 2.869, -11.929], [-4.243, 4.099, -11.917], [-6.29, 2.777, -11.817], [-2.036, 1.484, -10.145], [-9.982, 1.356, -10.076], [-18.034, 1.502, -10.065], [-14.005, 1.379, -10.01], [-11.986, 5.632, -10.088], [-4.027, 5.681, -10.069], [-6.077, 1.325, -9.916], [-0.015, 5.792, -10.031], [-16.039, 5.748, -9.981], [-8.029, 5.587, -9.897], [-2.013, 2.837, -8.066], [-10.057, 2.791, -8.056], [-14.027, 2.845, -8.028], [-18.073, 2.873, -8.02], [-5.993, 2.838, -7.998], [-0.01, 4.296, -8.056], [-12.026, 4.261, -8.042], [-4.001, 4.276, -8.038], [-16.051, 4.259, -8.028], [-8.041, 4.17, -7.954], [-12.041, 0.0, -6.021], [-14.048, 1.419, -6.021], [-8.028, 0.0, -6.021], [-10.034, 1.419, -6.021], [-4.014, 0.0, -6.021], [-6.021, 1.419, -6.021], [0.0, 0.0, -6.021], [-2.007, 1.419, -6.021], [-16.055, 0.0, -6.021], [-18.062, 1.419, -6.021], [-10.034, 2.838, -4.014], [-12.041, 4.257, -4.014], [-6.021, 2.838, -4.014], [-8.028, 4.257, -4.014], [-2.007, 2.838, -4.014], [-4.014, 4.257, -4.014], [-18.062, 2.838, -4.014], [0.0, 4.257, -4.014], [-14.048, 2.838, -4.014], [-16.055, 4.257, -4.014], [-8.028, 0.0, -2.007], [-10.034, 1.419, -2.007], [-4.014, 0.0, -2.007], [-6.021, 1.419, -2.007], [0.0, 0.0, -2.007], [-2.007, 1.419, -2.007], [-16.055, 0.0, -2.007], [-18.062, 1.419, -2.007], [-12.041, 0.0, -2.007], [-14.048, 1.419, -2.007], [-6.021, 2.838, 0.0], [-8.028, 4.257, 0.0], [-2.007, 2.838, 0.0], [-4.014, 4.257, 0.0], [-18.062, 2.838, 0.0], [0.0, 4.257, 0.0], [-14.048, 2.838, 0.0], [-16.055, 4.257, 0.0], [-10.034, 2.838, 0.0], [-12.041, 4.257, 0.0], [-4.014, 0.0, 2.007], [-6.021, 1.419, 2.007], [0.0, 0.0, 2.007], [-2.007, 1.419, 2.007], [-16.055, 0.0, 2.007], [-18.062, 1.419, 2.007], [-12.041, 0.0, 2.007], [-14.048, 1.419, 2.007], [-8.028, 0.0, 2.007], [-10.034, 1.419, 2.007], [-2.007, 2.838, 4.014], [-4.014, 4.257, 4.014], [-18.062, 2.838, 4.014], [0.0, 4.257, 4.014], [-14.048, 2.838, 4.014], [-16.055, 4.257, 4.014], [-10.034, 2.838, 4.014], [-12.041, 4.257, 4.014], [-6.021, 2.838, 4.014], [-8.028, 4.257, 4.014], [0.0, 0.0, 6.021], [-2.007, 1.419, 6.021], [-16.055, 0.0, 6.021], [-18.062, 1.419, 6.021], [-12.041, 0.0, 6.021], [-14.048, 1.419, 6.021], [-8.028, 0.0, 6.021], [-10.034, 1.419, 6.021], [-4.014, 0.0, 6.021], [-6.021, 1.419, 6.021], [-16.059, 4.255, 8.017], [-12.022, 4.248, 8.012], [0.0, 4.27, 8.05], [-8.025, 4.257, 8.033], [-4.006, 4.265, 8.042], [-14.034, 2.858, 8.006], [-18.069, 2.84, 8.043], [-2.006, 2.838, 8.048], [-6.014, 2.834, 8.039], [-10.022, 2.824, 8.04], [-16.016, 5.726, 9.979], [0.004, 5.703, 10.059], [-12.022, 5.639, 10.024], [-13.998, 1.398, 9.972], [-8.031, 5.667, 10.054], [-4.005, 5.669, 10.075], [-18.047, 1.424, 10.076], [-6.018, 1.409, 10.042], [-1.997, 1.436, 10.088], [-10.043, 1.409, 10.064], [-15.997, 4.315, 11.936], [-17.986, 2.956, 12.0], [-14.112, 2.804, 11.943], [-20.027, 4.308, 12.087], [-12.101, 4.251, 12.052], [-6.049, 2.846, 12.044], [-8.076, 4.255, 12.059], [-4.007, 4.249, 12.086], [-10.082, 2.848, 12.063], [-1.974, 2.875, 12.098], [-6.109, 1.4, 13.994], [-4.118, 5.536, 14.194], [-14.645, 1.487, 14.062], [-15.164, 4.684, 14.235], [-8.045, 5.51, 14.182], [-2.063, 1.5, 14.224], [-12.428, 5.386, 14.237], [-19.738, 5.119, 14.402], [-10.125, 1.576, 14.251], [-17.802, 2.494, 14.463], [-15.81, 2.94, 15.887], [-18.82, 1.133, 16.084], [-1.285, 5.732, 16.144], [-10.932, 5.687, 16.138], [-18.492, 4.002, 16.207], [-6.066, 2.711, 16.157], [-13.421, 4.285, 16.147], [-13.354, 1.498, 16.131], [-8.6, 1.495, 16.231], [-3.585, 1.485, 16.248], [-8.529, 4.262, 16.223], [-3.619, 4.286, 16.229], [-1.273, 2.874, 16.231], [-11.01, 2.933, 16.234], [-16.266, 5.915, 16.322], [-6.112, 5.468, 16.393], [-15.293, 4.307, 18.222], [-0.314, 1.414, 18.25], [-15.116, 1.534, 18.244], [-0.293, 4.262, 18.254], [-12.719, 2.858, 18.317], [-17.938, 5.552, 18.291], [-5.257, 1.408, 18.366], [-10.222, 4.276, 18.334], [-7.791, 5.695, 18.364], [-10.243, 1.489, 18.341], [-7.673, 2.852, 18.265], [-5.254, 4.182, 18.39], [-2.759, 2.872, 18.37], [-12.684, 5.707, 18.245], [-2.808, 5.661, 18.317], [-17.668, 2.648, 18.271], [-13.556, 1.424, 20.436], [-8.55, 4.231, 20.476], [-3.587, 1.41, 20.481], [-18.625, 4.154, 20.408], [-16.122, 5.71, 20.358], [-11.091, 2.864, 20.455], [-6.085, 5.665, 20.441], [-1.07, 2.845, 20.438], [-13.585, 4.311, 20.401], [-8.566, 1.452, 20.472], [-3.541, 4.276, 20.496], [-18.648, 1.395, 20.386], [-11.065, 5.702, 20.451], [-6.075, 2.808, 20.503], [-1.077, 5.677, 20.434], [-16.048, 2.852, 20.383], [-15.279, 1.419, 22.527], [-10.261, 4.258, 22.585], [-5.246, 1.388, 22.617], [-0.224, 4.254, 22.561], [-12.742, 5.679, 22.568], [-7.726, 2.831, 22.597], [-2.72, 5.686, 22.6], [-17.756, 2.82, 22.535], [-15.283, 4.293, 22.52], [-10.255, 1.436, 22.59], [-5.24, 4.258, 22.602], [-0.231, 1.431, 22.56], [-17.795, 5.667, 22.511], [-12.784, 2.864, 22.555], [-7.763, 5.68, 22.591], [-2.73, 2.832, 22.602], [-13.59, 1.419, 24.681], [-8.562, 4.24, 24.719], [-3.548, 1.414, 24.74], [-18.601, 4.255, 24.68], [-16.121, 5.679, 24.663], [-11.103, 2.834, 24.702], [-6.093, 5.66, 24.729], [-1.058, 2.849, 24.699], [-13.597, 4.27, 24.69], [-8.576, 1.415, 24.725], [-3.546, 4.279, 24.736], [-18.601, 1.437, 24.681], [-11.088, 5.678, 24.707], [-6.056, 2.824, 24.726], [-1.044, 5.684, 24.707], [-16.099, 2.85, 24.666], [-15.302, 1.408, 26.78], [-10.268, 4.231, 26.82], [-5.249, 1.388, 26.848], [-0.237, 4.265, 26.827], [-12.763, 5.678, 26.844], [-7.722, 2.816, 26.861], [-2.712, 5.687, 26.881], [-17.757, 2.862, 26.824], [-15.296, 4.284, 26.799], [-10.277, 1.407, 26.83], [-5.267, 4.244, 26.853], [-0.238, 1.45, 26.816], [-17.749, 5.697, 26.812], [-12.754, 2.837, 26.817], [-7.748, 5.659, 26.853], [-2.698, 2.853, 26.863]]}}, {"contact_face": "(10-10)", "contact_strains_percent": [0.4, -6.1], "area_angstrom2": 91.1, "formula": "Al61As60Ir84Mo26", "electron_barrier_eV": 0.96, "hole_barrier_eV": 1.03, "interface_energy_J_per_m2": 1.28, "rough_electron_barriers_at_the_semiconductors_upper_and_lower_faces_from_the_field_in_its_middle_eV": [0.8, 1.12], "k_mesh": [4, 2, 1], "largest_force_eV_per_angstrom": 0.043, "relaxation_settled": true, "thickest_mixed_layer_angstrom": 1.7, "contact_atoms": 110, "contact_atoms_over_3.6_angstrom_from_the_semiconductors": 72, "structure_from_the_learned_potential": {"lattice_angstrom": [[4.014, 5.676, 0.0], [-12.041, 5.676, 0.0], [4.595, -2.684, 46.781]], "species": ["Ir", "Ir", "Ir", "Ir", "Mo", "Mo", "Mo", "Mo", "Ir", "Ir", "Ir", "Ir", "Ir", "Ir", "Ir", "Ir", "Ir", "Ir", "Ir", "Ir", "Ir", "Ir", "Ir", "Ir", "Al", "Al", "Mo", "Mo", "Ir", "Ir", "Ir", "Ir", "As", "Al", "Ir", "Al", "Al", "As", "As", "As", "Al", "As", "As", "Al", "Al", "As", "As", "Al", "As", "As", "Al", "As", "Al", "Al", "As", "Al", "Al", "Al", "Al", "Al", "As", "As", "As", "As", "Al", "As", "Al", "As", "Al", "As", "Al", "As", "Al", "As", "Al", "As", "Al", "As", "Al", "As", "Al", "As", "Al", "As", "Al", "As", "Al", "As", "Al", "As", "Al", "As", "Al", "As", "Al", "As", "Al", "As", "Al", "As", "Al", "As", "Al", "As", "Al", "As", "Al", "As", "Al", "As", "Al", "As", "Al", "As", "Al", "As", "Al", "As", "Al", "As", "As", "As", "As", "As", "Al", "Al", "Al", "Al", "Al", "Al", "Al", "As", "As", "As", "As", "Al", "Al", "As", "As", "Al", "Al", "As", "Al", "As", "As", "As", "Al", "Ir", "Al", "As", "As", "Al", "Al", "Ir", "Ir", "Ir", "Ir", "Ir", "Ir", "Mo", "Ir", "Ir", "Mo", "Mo", "Ir", "Ir", "Mo", "Ir", "Ir", "Mo", "Ir", "Mo", "Mo", "Ir", "Mo", "Ir", "Ir", "Ir", "Ir", "Ir", "Ir", "Ir", "Ir", "Ir", "Ir", "Ir", "Ir", "Ir", "Ir", "Ir", "Ir", "Mo", "Mo", "Mo", "Mo", "Ir", "Ir", "Ir", "Ir", "Ir", "Ir", "Ir", "Ir", "Mo", "Mo", "Mo", "Mo", "Ir", "Ir", "Ir", "Ir", "Ir", "Ir", "Ir", "Ir", "Ir", "Ir", "Ir", "Ir", "Ir", "Ir", "Ir", "Ir", "Mo", "Mo", "Mo", "Mo", "Ir", "Ir", "Ir", "Ir"], "cartesian_positions_angstrom": [[-9.128, 7.984, -19.003], [1.908, 6.579, -19.006], [-3.114, 5.148, -18.964], [-4.114, 9.398, -18.943], [-6.628, 8.701, -18.918], [0.403, 1.606, -18.924], [-5.629, 4.438, -18.868], [-0.61, 5.856, -18.875], [-8.395, 10.481, -18.194], [1.178, 4.108, -18.179], [-1.369, 3.354, -18.173], [-3.84, 2.676, -18.159], [-9.875, 5.52, -18.15], [-4.842, 6.931, -18.118], [-7.39, 6.195, -18.09], [-2.367, 7.621, -18.047], [-7.911, 8.318, -16.666], [-10.391, 7.683, -16.608], [0.664, 6.261, -16.599], [-0.874, 1.222, -16.572], [-5.4, 9.06, -16.543], [-1.852, 5.447, -16.517], [-4.327, 4.762, -16.516], [-6.896, 4.101, -16.47], [-0.118, 3.699, -15.935], [-7.153, 10.882, -15.875], [-1.051, 8.034, -15.743], [-6.132, 6.606, -15.722], [-3.599, 7.298, -15.584], [-8.686, 5.903, -15.56], [2.369, 4.465, -15.559], [-2.545, 2.927, -15.228], [-9.595, 7.965, -14.265], [-4.601, 9.379, -14.215], [-7.179, 8.919, -14.208], [-3.606, 5.063, -14.192], [0.419, 5.931, -14.156], [-1.1, 0.935, -14.123], [-1.995, 6.989, -13.658], [-7.239, 6.407, -13.541], [-2.076, 3.068, -12.674], [-0.022, 4.411, -12.154], [-8.041, 10.043, -12.086], [1.972, 3.02, -11.898], [-6.174, 8.505, -11.896], [-4.091, 4.332, -11.927], [-8.027, 4.01, -11.835], [-1.95, 8.481, -11.744], [-1.995, 1.547, -10.32], [-10.028, 7.116, -10.041], [-8.051, 11.462, -10.084], [-6.06, 7.016, -9.976], [0.097, 5.701, -10.054], [-8.074, 5.648, -10.0], [-1.948, 7.024, -9.846], [-3.992, 5.699, -9.937], [-1.979, 2.79, -8.137], [-6.069, 8.52, -8.018], [-10.022, 8.532, -8.012], [-2.001, 8.541, -7.96], [-8.041, 9.984, -8.076], [0.022, 4.256, -8.054], [-8.058, 4.232, -8.007], [-3.99, 4.227, -7.994], [-8.028, 5.676, -6.021], [-6.021, 7.095, -6.021], [-4.014, 5.676, -6.021], [-2.007, 7.095, -6.021], [-12.041, 5.676, -6.021], [-10.034, 7.095, -6.021], [0.0, 5.676, -6.021], [-2.007, 1.419, -6.021], [-6.021, 8.514, -4.014], [-8.028, 4.257, -4.014], [-6.021, 2.838, -4.014], [-4.014, 4.257, -4.014], [-10.034, 8.514, -4.014], [-8.028, 9.934, -4.014], [-2.007, 2.838, -4.014], [0.0, 4.257, -4.014], [-8.028, 5.676, -2.007], [-6.021, 7.095, -2.007], [-4.014, 5.676, -2.007], [-2.007, 7.095, -2.007], [0.0, 0.0, -2.007], [-10.034, 7.095, -2.007], [0.0, 5.676, -2.007], [-2.007, 1.419, -2.007], [-6.021, 8.514, 0.0], [-8.028, 4.257, 0.0], [-6.021, 2.838, 0.0], [-4.014, 4.257, 0.0], [-10.034, 8.514, 0.0], [-8.028, 9.934, 0.0], [-2.007, 2.838, 0.0], [0.0, 4.257, 0.0], [-8.028, 5.676, 2.007], [-6.021, 7.095, 2.007], [-4.014, 5.676, 2.007], [-2.007, 7.095, 2.007], [-12.041, 5.676, 2.007], [-10.034, 7.095, 2.007], [0.0, 5.676, 2.007], [-2.007, 1.419, 2.007], [-6.021, 8.514, 4.014], [-8.028, 4.257, 4.014], [-6.021, 2.838, 4.014], [-4.014, 4.257, 4.014], [2.007, 2.838, 4.014], [-8.028, 9.934, 4.014], [-2.007, 2.838, 4.014], [0.0, 4.257, 4.014], [-8.028, 5.676, 6.021], [-6.021, 7.095, 6.021], [-4.014, 5.676, 6.021], [-2.007, 7.095, 6.021], [-12.041, 5.676, 6.021], [-10.034, 7.095, 6.021], [0.0, 5.676, 6.021], [-2.007, 1.419, 6.021], [-8.031, 9.909, 8.017], [0.015, 4.273, 8.03], [-4.009, 4.28, 8.042], [-8.051, 4.247, 8.094], [-2.0, 2.878, 7.973], [-2.014, 8.546, 8.007], [-10.031, 8.501, 8.015], [-6.033, 8.473, 8.06], [0.028, 5.784, 9.968], [-8.044, 11.359, 9.982], [-3.963, 5.753, 10.019], [-1.982, 1.462, 9.959], [-10.024, 7.017, 9.987], [-1.987, 7.164, 10.046], [-6.06, 7.014, 10.087], [-8.062, 5.556, 10.209], [-2.03, 3.13, 11.74], [0.106, 4.332, 11.898], [-8.044, 9.847, 11.92], [-10.054, 8.45, 11.935], [-2.065, 8.727, 11.934], [-4.059, 4.453, 12.062], [-6.034, 8.424, 12.087], [-8.14, 4.257, 12.397], [-1.325, 1.71, 13.689], [-10.07, 7.042, 14.014], [-0.648, 4.434, 14.228], [-3.133, 3.552, 14.22], [-8.117, 10.488, 14.243], [-1.399, 8.122, 14.274], [-6.222, 7.136, 14.349], [-8.151, 4.32, 15.216], [-3.174, 5.679, 15.48], [0.232, 2.239, 15.564], [-5.557, 4.956, 15.613], [-9.256, 8.617, 15.691], [-6.618, 9.212, 15.77], [-2.329, 1.377, 15.794], [-0.809, 6.344, 15.801], [-9.986, 6.041, 16.42], [-2.681, 8.208, 16.42], [-7.545, 6.617, 16.442], [1.005, 4.599, 16.564], [-4.947, 7.441, 16.592], [-1.636, 3.88, 16.605], [3.538, 5.337, 16.605], [-4.059, 3.11, 16.682], [1.482, 2.453, 18.127], [-4.525, 5.308, 18.186], [-8.026, 8.844, 18.072], [-5.516, 9.575, 18.189], [-7.038, 4.592, 18.072], [-1.022, 1.751, 18.117], [0.464, 6.699, 18.22], [-2.045, 6.023, 18.164], [-8.797, 6.355, 18.908], [-0.27, 4.229, 18.948], [-6.286, 7.088, 18.946], [2.235, 4.923, 18.969], [-2.794, 3.524, 18.992], [-11.297, 5.664, 18.967], [-5.298, 2.822, 19.004], [-3.784, 7.794, 19.003], [-9.305, 8.482, 20.542], [-2.283, 1.39, 20.574], [-3.294, 5.648, 20.584], [-8.301, 4.247, 20.563], [-6.788, 9.209, 20.559], [0.234, 2.113, 20.556], [-0.781, 6.351, 20.571], [-5.797, 4.951, 20.55], [3.498, 5.302, 21.371], [-1.523, 3.875, 21.403], [-2.536, 8.14, 21.402], [-7.551, 6.727, 21.369], [-10.056, 6.017, 21.389], [0.986, 4.585, 21.398], [-4.041, 3.168, 21.399], [-5.044, 7.431, 21.388], [-8.051, 8.855, 22.971], [-1.021, 1.752, 22.989], [-2.026, 6.006, 22.997], [-7.045, 4.596, 22.976], [-5.542, 9.564, 22.993], [1.486, 2.467, 23.001], [0.483, 6.718, 23.01], [-4.54, 5.3, 23.001], [-8.794, 6.374, 23.806], [2.245, 4.951, 23.822], [-2.774, 3.524, 23.815], [-3.78, 7.784, 23.803], [-11.319, 5.658, 23.814], [-0.279, 4.231, 23.831], [-5.298, 2.813, 23.821], [-6.305, 7.078, 23.804], [-6.806, 9.208, 25.389], [0.223, 2.108, 25.418], [-0.776, 6.359, 25.408], [-5.802, 4.946, 25.379], [-8.295, 4.241, 25.373], [-9.3, 8.503, 25.396], [-2.272, 1.398, 25.415], [-3.278, 5.649, 25.398], [-10.053, 6.018, 26.207], [0.982, 4.592, 26.233], [-4.04, 3.167, 26.222], [-5.04, 7.435, 26.21], [-7.549, 6.728, 26.242], [3.487, 5.3, 26.27], [-1.531, 3.875, 26.264], [-2.531, 8.14, 26.23]]}, "structure_relaxed_in_r2scan": {"lattice_angstrom": [[4.014, 5.676, 0.0], [-12.041, 5.676, 0.0], [4.589, -2.704, 46.805]], "species": ["Ir", "Ir", "Ir", "Ir", "Mo", "Mo", "Mo", "Mo", "Ir", "Ir", "Ir", "Ir", "Ir", "Ir", "Ir", "Ir", "Ir", "Ir", "Ir", "Ir", "Ir", "Ir", "Ir", "Ir", "Al", "Al", "Mo", "Mo", "Ir", "Ir", "Ir", "Ir", "As", "Al", "Ir", "Al", "Al", "As", "As", "As", "Al", "As", "As", "Al", "Al", "As", "As", "Al", "As", "As", "Al", "As", "Al", "Al", "As", "Al", "Al", "Al", "Al", "Al", "As", "As", "As", "As", "Al", "As", "Al", "As", "Al", "As", "Al", "As", "Al", "As", "Al", "As", "Al", "As", "Al", "As", "Al", "As", "Al", "As", "Al", "As", "Al", "As", "Al", "As", "Al", "As", "Al", "As", "Al", "As", "Al", "As", "Al", "As", "Al", "As", "Al", "As", "Al", "As", "Al", "As", "Al", "As", "Al", "As", "Al", "As", "Al", "As", "Al", "As", "Al", "As", "As", "As", "As", "As", "Al", "Al", "Al", "Al", "Al", "Al", "Al", "As", "As", "As", "As", "Al", "Al", "As", "As", "Al", "Al", "As", "Al", "As", "As", "As", "Al", "Ir", "Al", "As", "As", "Al", "Al", "Ir", "Ir", "Ir", "Ir", "Ir", "Ir", "Mo", "Ir", "Ir", "Mo", "Mo", "Ir", "Ir", "Mo", "Ir", "Ir", "Mo", "Ir", "Mo", "Mo", "Ir", "Mo", "Ir", "Ir", "Ir", "Ir", "Ir", "Ir", "Ir", "Ir", "Ir", "Ir", "Ir", "Ir", "Ir", "Ir", "Ir", "Ir", "Mo", "Mo", "Mo", "Mo", "Ir", "Ir", "Ir", "Ir", "Ir", "Ir", "Ir", "Ir", "Mo", "Mo", "Mo", "Mo", "Ir", "Ir", "Ir", "Ir", "Ir", "Ir", "Ir", "Ir", "Ir", "Ir", "Ir", "Ir", "Ir", "Ir", "Ir", "Ir", "Mo", "Mo", "Mo", "Mo", "Ir", "Ir", "Ir", "Ir"], "cartesian_positions_angstrom": [[-9.107, 8.004, -19.019], [1.922, 6.608, -19.017], [-3.09, 5.176, -18.979], [-4.092, 9.416, -18.958], [-6.608, 8.716, -18.917], [0.426, 1.628, -18.925], [-5.604, 4.456, -18.865], [-0.595, 5.887, -18.873], [-8.376, 10.489, -18.187], [1.188, 4.152, -18.142], [-1.348, 3.374, -18.17], [-3.815, 2.715, -18.118], [-9.858, 5.534, -18.134], [-4.828, 6.947, -18.102], [-7.375, 6.201, -18.098], [-2.347, 7.637, -18.034], [-7.897, 8.328, -16.666], [-10.374, 7.695, -16.612], [0.665, 6.293, -16.572], [-0.859, 1.217, -16.575], [-5.372, 9.075, -16.558], [-1.839, 5.461, -16.515], [-4.318, 4.778, -16.502], [-6.882, 4.116, -16.484], [-0.104, 3.672, -15.926], [-7.124, 10.899, -15.834], [-1.04, 8.046, -15.709], [-6.117, 6.655, -15.699], [-3.585, 7.319, -15.6], [-8.642, 5.922, -15.563], [2.392, 4.471, -15.587], [-2.544, 2.99, -15.308], [-9.544, 7.928, -14.244], [-4.623, 9.366, -14.206], [-7.187, 8.915, -14.221], [-3.63, 5.099, -14.177], [0.261, 5.813, -14.161], [-1.202, 0.963, -14.129], [-2.021, 6.996, -13.627], [-7.166, 6.369, -13.507], [-2.096, 3.021, -12.67], [-0.042, 4.35, -12.144], [-8.042, 10.036, -12.06], [1.991, 3.003, -11.896], [-6.211, 8.488, -11.873], [-4.085, 4.313, -11.929], [-8.078, 3.99, -11.822], [-1.979, 8.514, -11.741], [-2.006, 1.538, -10.31], [-10.035, 7.11, -10.03], [-8.052, 11.452, -10.079], [-6.067, 6.997, -9.968], [0.084, 5.691, -10.052], [-8.083, 5.636, -10.001], [-1.95, 7.027, -9.86], [-3.993, 5.692, -9.942], [-1.989, 2.789, -8.135], [-6.073, 8.515, -8.025], [-10.022, 8.531, -8.016], [-2.005, 8.54, -7.97], [-8.043, 9.987, -8.068], [0.016, 4.252, -8.048], [-8.063, 4.229, -8.001], [-3.991, 4.23, -7.99], [-8.028, 5.676, -6.021], [-6.021, 7.095, -6.021], [-4.014, 5.676, -6.021], [-2.007, 7.095, -6.021], [-12.041, 5.676, -6.021], [-10.034, 7.095, -6.021], [0.0, 5.676, -6.021], [-2.007, 1.419, -6.021], [-6.021, 8.514, -4.014], [-8.028, 4.257, -4.014], [-6.021, 2.838, -4.014], [-4.014, 4.257, -4.014], [-10.034, 8.514, -4.014], [-8.028, 9.934, -4.014], [-2.007, 2.838, -4.014], [0.0, 4.257, -4.014], [-8.028, 5.676, -2.007], [-6.021, 7.095, -2.007], [-4.014, 5.676, -2.007], [-2.007, 7.095, -2.007], [0.0, 0.0, -2.007], [-10.034, 7.095, -2.007], [0.0, 5.676, -2.007], [-2.007, 1.419, -2.007], [-6.021, 8.514, 0.0], [-8.028, 4.257, 0.0], [-6.021, 2.838, 0.0], [-4.014, 4.257, 0.0], [-10.034, 8.514, 0.0], [-8.028, 9.934, 0.0], [-2.007, 2.838, 0.0], [0.0, 4.257, 0.0], [-8.028, 5.676, 2.007], [-6.021, 7.095, 2.007], [-4.014, 5.676, 2.007], [-2.007, 7.095, 2.007], [-12.041, 5.676, 2.007], [-10.034, 7.095, 2.007], [0.0, 5.676, 2.007], [-2.007, 1.419, 2.007], [-6.021, 8.514, 4.014], [-8.028, 4.257, 4.014], [-6.021, 2.838, 4.014], [-4.014, 4.257, 4.014], [2.007, 2.838, 4.014], [-8.028, 9.934, 4.014], [-2.007, 2.838, 4.014], [0.0, 4.257, 4.014], [-8.028, 5.676, 6.021], [-6.021, 7.095, 6.021], [-4.014, 5.676, 6.021], [-2.007, 7.095, 6.021], [-12.041, 5.676, 6.021], [-10.034, 7.095, 6.021], [0.0, 5.676, 6.021], [-2.007, 1.419, 6.021], [-8.034, 9.907, 8.008], [0.008, 4.274, 8.025], [-4.008, 4.288, 8.037], [-8.05, 4.25, 8.078], [-2.005, 2.872, 7.979], [-2.011, 8.547, 8.009], [-10.04, 8.502, 8.018], [-6.034, 8.476, 8.058], [0.01, 5.769, 9.975], [-8.053, 11.351, 9.976], [-3.965, 5.754, 10.019], [-1.996, 1.448, 9.955], [-10.036, 7.015, 9.979], [-1.993, 7.169, 10.041], [-6.064, 7.019, 10.074], [-8.066, 5.562, 10.189], [-2.047, 3.106, 11.737], [0.077, 4.32, 11.909], [-8.06, 9.831, 11.905], [-10.077, 8.446, 11.93], [-2.073, 8.747, 11.915], [-4.052, 4.445, 12.048], [-6.04, 8.424, 12.082], [-8.156, 4.271, 12.362], [-1.311, 1.665, 13.68], [-10.039, 7.047, 14.028], [-0.697, 4.44, 14.232], [-3.151, 3.492, 14.223], [-8.237, 10.391, 14.237], [-1.426, 8.167, 14.28], [-6.228, 7.136, 14.346], [-8.165, 4.311, 15.202], [-3.164, 5.625, 15.488], [0.236, 2.258, 15.556], [-5.594, 4.95, 15.637], [-9.274, 8.635, 15.698], [-6.629, 9.201, 15.743], [-2.312, 1.372, 15.779], [-0.803, 6.358, 15.786], [-9.984, 6.034, 16.422], [-2.686, 8.188, 16.452], [-7.554, 6.632, 16.465], [0.994, 4.611, 16.566], [-4.932, 7.435, 16.576], [-1.603, 3.886, 16.635], [3.575, 5.32, 16.628], [-4.043, 3.121, 16.688], [1.499, 2.445, 18.133], [-4.517, 5.319, 18.178], [-8.008, 8.837, 18.049], [-5.505, 9.579, 18.188], [-7.031, 4.595, 18.075], [-1.008, 1.747, 18.085], [0.482, 6.716, 18.215], [-2.042, 6.034, 18.152], [-8.774, 6.349, 18.932], [-0.255, 4.244, 18.958], [-6.273, 7.102, 18.969], [2.258, 4.91, 18.964], [-2.775, 3.534, 19.003], [-11.287, 5.672, 18.992], [-5.277, 2.843, 19.024], [-3.772, 7.8, 19.016], [-9.287, 8.484, 20.546], [-2.263, 1.394, 20.573], [-3.278, 5.654, 20.589], [-8.288, 4.258, 20.557], [-6.777, 9.222, 20.574], [0.243, 2.122, 20.556], [-0.767, 6.366, 20.565], [-5.782, 4.966, 20.552], [3.506, 5.304, 21.395], [-1.511, 3.881, 21.427], [-2.526, 8.147, 21.417], [-7.534, 6.729, 21.39], [-10.042, 6.022, 21.406], [0.998, 4.596, 21.409], [-4.028, 3.174, 21.426], [-5.028, 7.439, 21.424], [-8.04, 8.856, 22.978], [-1.008, 1.756, 22.989], [-2.012, 6.018, 23.006], [-7.033, 4.603, 22.987], [-5.524, 9.571, 22.99], [1.501, 2.473, 22.995], [0.496, 6.721, 23.008], [-4.526, 5.306, 23.002], [-8.785, 6.379, 23.843], [2.258, 4.959, 23.856], [-2.76, 3.529, 23.848], [-3.768, 7.789, 23.841], [-11.304, 5.662, 23.838], [-0.262, 4.235, 23.854], [-5.282, 2.82, 23.85], [-6.29, 7.081, 23.836], [-6.785, 9.212, 25.404], [0.241, 2.108, 25.43], [-0.757, 6.363, 25.418], [-5.784, 4.951, 25.395], [-8.282, 4.244, 25.393], [-9.288, 8.506, 25.409], [-2.262, 1.405, 25.432], [-3.266, 5.656, 25.414], [-10.043, 6.019, 26.251], [1.0, 4.593, 26.272], [-4.024, 3.171, 26.268], [-5.033, 7.437, 26.257], [-7.531, 6.733, 26.262], [3.502, 5.304, 26.27], [-1.51, 3.882, 26.271], [-2.516, 8.143, 26.253]]}}], "notes_on_the_results": {"notes": ["in 1 of its 2 cells the two crystals have mixed, so the interface isn't abrupt: the barrier there is that of the mixed layer found, and not of the contact's own crystal and face, and the interface energy includes the heat of that reaction, as far as this thin cell and short search let it go", "the search could add or remove atoms at the chemical potentials given, as if from a reservoir, and the interface energy includes what that gained; had the two crystals been their only source, with pure elements left over, the same cells would give 1.52 J/m², or less if those elements reacted in turn"]}, "run_times": ["structure search with the learned potential PET-MAD, 2 runs (231 to 280 atoms): 1,361 to 1,386 s each on 16 vCPUs (AMD EPYC).", "r²SCAN relaxation in our DFT code, 2 runs (231 to 280 atoms): 339 to 771 s each on 60 vCPUs (AMD EPYC, Intel Xeon).", "r²SCAN single point in our DFT code (280 atoms): 1,837 s on 60 vCPUs (AMD EPYC).", "r²SCAN single point in our DFT code (231 atoms): 283 s on 60 vCPUs (AMD EPYC)."]}